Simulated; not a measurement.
{"formula": "TlSc2IO8", "space_group": "Cmmm", "property": "relaxed structure and formation energy", "method": {"name": "r²SCAN", "program": "our DFT code", "known_error": "On oxides and halides in our tests, it missed measured formation enthalpies by 0.07 eV per atom and volumes by 1% on average. Its competing phases and elements may have used any of our builds. Put on one zero, their energies agreed within 0.13 meV per atom in nine of ten, but about one magnetic run in fifty ended in another state."}, "notes": ["A learned potential took the relaxation's first steps, and DFT finished it. No distortion of lower symmetry was looked for, except any that an order of spins or orbitals brings, so the crystal may be unstable against one.", "The values with spin–orbit coupling rest on a further run, with no atom moved. All the others leave it out. In our tests on six compounds, our DFT code and VASP differed by 0.01 eV per atom on average in the coupling's effect on the formation energy.", "The hull is built from a list of measured and predicted phases of these elements, in the same method. Most of those were relaxed by a learned potential and then loosely by DFT, which in a few left the potential's cell as it was.", "In our tests the cohesive energies of 22 transition metals missed by 0.4 eV per atom on average, and a compound carries its elements' errors in proportion.", "Without spin–orbit coupling, which lowers free atoms of Tl, Pb, Bi and Po, the cohesive energy is too high.", "A label such as O1 counts that element's sites, in the structure's order.", "Our list of phases has no other structure of this formula, so none was compared.", "The gap in r²SCAN is typically 20 to 30% too narrow, by our tests."], "structure": {"cell": {"a": 6.596, "b": 6.78, "c": 6.654}, "sites": [["Tl", "2a", 0, 0, 0], ["Sc", "4l", 0, 0.5, 0.2486], ["I", "2d", 0, 0, 0.5], ["O", "4g", 0.3137, 0, 0], ["O", "4h", 0.2849, 0, 0.5], ["O", "8n", 0, 0.1916, 0.2958]], "relaxed_in": "r²SCAN", "before_relaxation": {"source": "a calculated one from the Alexandria database", "space_group": "Cmmm", "cell": {"a": 6.677, "b": 6.872, "c": 6.705}, "sites": [["Tl", "2a", 0, 0, 0], ["Sc", "4l", 0, 0.5, 0.2481], ["I", "2d", 0, 0, 0.5], ["O", "4g", 0.3154, 0, 0], ["O", "4h", 0.2854, 0, 0.5], ["O", "8n", 0, 0.1916, 0.2945]]}}, "values": {"formation_energy_eV_per_atom": -1.883, "energy_above_hull_meV_per_atom": 0, "cohesive_energy_eV_per_atom": 4.73, "band_gap_eV": 1.94, "gap_is_direct": true, "least_direct_gap_eV": 1.94, "density_g_per_cm3": 6.13, "volume_Å3_per_atom": 12.4, "magnetic_order": "none", "formation_energy_with_spin_orbit_eV_per_atom": -1.868, "band_gap_with_spin_orbit_eV": 1.95, "least_direct_gap_with_spin_orbit_eV": 1.95, "dimensions_of_bonding": 3, "is_polar": false, "nearest_neighbours_Å": {"I–O": 1.88, "Sc–O": 2.06, "Tl–O": 2.07}, "neighbours": {"Tl": "6 O (2 at 2.07 and 4 at 2.36 Å, the nearest two 180° apart)", "Sc": "6 O (2 at 2.06, 2 at 2.11 and 2 at 2.19 Å) [ScO₆ octahedron, angles 73 to 103°]", "I": "6 O at 1.88 Å [IO₆ octahedron]", "O1": "2 Sc at 2.06 Å and 1 Tl at 2.07 Å", "O2": "1 I at 1.88 Å and 2 Sc at 2.19 Å", "O3": "1 I at 1.88 Å, 1 Sc at 2.11 Å and 1 Tl at 2.36 Å"}, "shortest_distances_of_other_pairs_Å": {"Sc–Sc": 3.31, "Tl–Sc": 3.69}, "lowest_mixture_of_other_formulas": [{"formula": "Sc2O3", "space_group": "Ia-3", "share_of_atoms": 0.359, "formation_energy_eV_per_atom": -3.857, "structure_is_from": "the Materials Project"}, {"formula": "Sc(IO3)3", "space_group": "R-3", "share_of_atoms": 0.301, "formation_energy_eV_per_atom": -1.002, "structure_is_from": "the Materials Project"}, {"formula": "Tl6IO12", "space_group": "R-3", "share_of_atoms": 0.264, "formation_energy_eV_per_atom": -0.712, "structure_is_from": "Alexandria"}, {"formula": "O2", "space_group": "C2/m", "share_of_atoms": 0.076, "formation_energy_eV_per_atom": -0.028, "structure_is_from": "the Materials Project"}], "energy_above_that_mixture_meV_per_atom": -8}, "notes_on_the_results": {"notes": ["Through its 6 O, Tl shares edges with 2 I, and corners with 8 Sc. Through its 6 O, Sc shares edges with 2 Sc, and corners with 4 Tl and 4 I. Through its 6 O, I shares edges with 2 Tl, and corners with 8 Sc.", "The formation energy is relative to hcp Tl, hcp Sc (ferromagnetic in r²SCAN, unlike the real metal; the moments lower that metal by about 40 meV per Sc atom), solid I₂ and O₂ molecules.", "The relaxed crystal is itself among the listed phases, one from Alexandria.", "No moments survive from a start with parallel spins.", "The band gap is direct, at Γ."]}, "run_times": {"relaxation_and_ground_state": ["The learned potential PET-MAD, first guess at the structure, which DFT may not use (12 atoms): 16 s on 4 vCPUs (AMD EPYC).", "Our DFT code, r²SCAN single point, 3 runs (12 atoms): from 6 s (36 k-points) to 17 s (256 k-points) on 4 vCPUs (Intel Xeon), summing to 36 s.", "Our DFT code, r²SCAN relaxation (12 atoms, 72 k-points, 6 steps): 14 s on 4 vCPUs (Intel Xeon).", "Our DFT code, r²SCAN single point with band energies, 2 runs (12 atoms, 72 k-points): 9 s (bands at 4 k-points) and 19 s (bands at 100 k-points) on 4 vCPUs (Intel Xeon).", "Our DFT code, r²SCAN+SOC single point with band energies (12 atoms, 36 k-points, bands at 10 k-points): 15 s on 4 vCPUs (Intel Xeon).", "Together these used 7.3 vCPU-minutes."]}}